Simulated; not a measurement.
{"material": "amorphous Zr₄₁Ca₂₇Hf₂₃Cu₉", "nominal_atomic_percent": {"Ca": 27.0, "Cu": 9.0, "Hf": 23.0, "Zr": 41.0}, "how_its_cells_were_made": "The learned potential PET-MAD-S 1.6 cooled 6 melts of about 100 atoms (starting temperature 2400 to 2700 K) at 27 to 30 K/ps, with its pressure corrected to DFT's, to 45% of their starting temperature, and then to 300 K in a few ps. VASP, in r²SCAN at one k-point, without spin, then relaxed each glass's atoms and volume at 0 K. So fast a quench leaves more disorder than a real glass has, and the composition may really crystallise or unmix.", "caution": "Some of these results are doubtful; see the notes after them.", "cell": "Number 3 of 6. One cell's values scatter about the glass's.", "atoms_in_the_cell": {"Ca": 27, "Cu": 8, "Hf": 23, "Zr": 41}, "structure": {"method": "A learned potential's quench, relaxed in r²SCAN by VASP.", "cubic_cell_side_angstrom": 13.803, "positions_angstrom": {"Ca": [[8.78, 8.84, 8.05], [0.6, 6.42, 8.74], [11.25, 5.83, 7.3], [10.63, 3.31, 9.53], [9.2, 2.85, 4.54], [7.93, 4.91, 7.39], [8.8, 11.12, 1.87], [10.69, 4.17, 13.5], [12.14, 9.5, 8.81], [9.62, 9.67, 12.23], [12.85, 8.35, 5.36], [1.64, 9.5, 3.21], [10.97, 5.69, 3.5], [12.93, 6.72, 12.39], [6.95, 5.62, 3.46], [12.04, 1.93, 6.24], [0.97, 5.92, 1.9], [10.35, 11.04, 5.31], [12.24, 9.16, 1.68], [8.0, 8.67, 4.69], [13.22, 10.13, 12.07], [0.63, 4.81, 5.28], [9.41, 6.45, 10.98], [11.85, 12.85, 0.49], [9.08, 7.38, 1.13], [12.39, 2.34, 2.37], [13.1, 12.46, 4.03]], "Cu": [[5.42, 5.14, 8.64], [10.58, 0.21, 3.75], [1.02, 8.51, 0.21], [10.46, 0.64, 8.7], [6.27, 13.23, 11.88], [10.01, 13.63, 6.12], [8.87, 3.93, 1.81], [0.7, 11.1, 0.86]], "Hf": [[5.82, 10.85, 13.46], [5.97, 8.89, 2.09], [3.09, 2.16, 6.19], [1.43, 13.56, 1.67], [3.59, 5.04, 6.67], [9.02, 12.23, 8.47], [5.21, 1.64, 11.0], [6.07, 13.0, 8.75], [10.56, 1.29, 12.08], [8.14, 0.91, 10.14], [1.11, 13.77, 6.73], [2.12, 2.55, 1.16], [3.62, 3.89, 3.53], [2.12, 1.87, 11.68], [12.14, 12.67, 7.67], [8.73, 12.93, 12.51], [2.71, 12.5, 4.46], [7.66, 2.01, 12.88], [5.55, 7.24, 6.44], [7.94, 13.78, 4.02], [7.23, 4.89, 13.68], [7.92, 0.95, 7.13], [6.48, 7.89, 12.97]], "Zr": [[0.03, 3.8, 10.7], [2.41, 7.45, 11.7], [5.52, 2.43, 8.17], [3.62, 11.48, 1.64], [3.44, 11.88, 7.49], [7.06, 11.69, 6.19], [13.15, 0.93, 10.1], [3.2, 3.97, 9.86], [6.46, 7.37, 9.77], [5.47, 9.73, 8.12], [4.62, 9.82, 4.87], [0.87, 10.8, 6.7], [5.86, 11.91, 3.37], [3.66, 7.21, 8.82], [13.45, 2.0, 13.08], [4.9, 5.65, 11.78], [1.37, 1.69, 3.94], [5.83, 3.2, 5.4], [6.75, 13.5, 0.97], [3.94, 0.09, 13.57], [9.34, 1.22, 1.34], [3.85, 12.32, 10.8], [5.25, 0.17, 5.74], [4.58, 5.79, 1.06], [3.75, 8.53, 0.46], [0.89, 12.34, 9.34], [3.1, 0.72, 9.04], [11.19, 12.55, 10.65], [7.18, 10.79, 10.6], [6.49, 2.5, 2.22], [2.0, 9.65, 9.57], [0.93, 2.68, 8.19], [7.18, 3.91, 10.62], [4.65, 9.39, 11.03], [4.05, 0.88, 2.88], [2.49, 10.53, 12.69], [2.67, 8.11, 6.28], [2.05, 4.67, 12.78], [4.68, 3.13, 13.55], [1.03, 13.06, 12.45], [3.97, 7.02, 3.76]]}}, "density": {"method": "The volume that VASP's r²SCAN gave after the learned potential's quench.", "known_error": "Against 31 measured amorphous metals it was 3% high on average, and its root-mean-square error in a change was 9%.", "g_per_cm3": 5.96}, "resistivity": {"method": "Calculated by the Kubo–Greenwood formula, in r²SCAN without spin, by our plane-wave PAW DFT code, at 500 eV on a shifted 3×3×3 mesh. The formula's delta function is broadened to a half-width of 0.1 eV at 1/e of its height. The conductivity is averaged over the axes. The structure is VASP's relaxed one, with no thermal motion, so the temperature enters only by the Fermi function. Spin–orbit coupling, localisation beyond the cell, and a real sample's impurities, voids and surfaces are left out.", "known_error": "It narrowly missed our bar on 93 measured amorphous metals with under 40% of Mn, Fe and Co. It was about 10% low on average, and the root-mean-square error of the logarithm was 26% (32% among films), against 53% for one constant. By a split made afterwards, the 71 that are based on transition metals give 21% against 28%, with 83% of clearly different pairs in the right order, where our bar is 85%. All ten that measure over 300 µΩ cm came out at 0.4 to 0.7 of that. Only one of the 93 held nitrogen, and none was a boride or phosphide of an early transition metal.", "at_300_k_microohm_cm": 214.0, "at_other_broadenings_microohm_cm": {"0.05 eV": 220.0, "0.2 eV": 199.0, "0.4 eV": 186.0}, "notes_on_the_results": {"cautions": ["The ten checked alloys that were calculated at over 200 µΩ cm came out at 0.5 to 1.4 of their measured values, and mostly too low."]}}, "density_of_states": {"method": "Our sums over the same levels, in r²SCAN without spin, by our plane-wave PAW DFT code, each broadened by exp(−x²/s²) with s = 0.15 eV, and counting both spins.", "known_error": "It wasn't checked against measurements. A measured Sommerfeld coefficient is larger than the bare one, by the electrons' coupling to vibrations and spins.", "at_the_fermi_level_per_ev_and_atom": 1.0}, "notes_on_the_results": {"caution": ["Some or all of this alloy's cells have partly unmixed, into domains about as wide as a cell. So the values can depend on the cell's size, and needn't be a uniform glass's."]}, "run_times": ["r²SCAN ground state and Kubo–Greenwood sums in our DFT code (99 atoms): 676 s on 16 vCPUs (AMD EPYC)."]}